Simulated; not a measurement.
{"material": "amorphous Ge₄₀Sb₉Te₅₁", "nominal_atomic_percent": {"Ge": 40.0, "Sb": 9.0, "Te": 51.0}, "how_its_cells_were_made": "A learned potential (a NEP) cooled 6 melts of about 99 atoms (starting temperature 1200 K) at 0.7 to 6.3 K/ps, under 0.3 GPa, and another, PET-MAD, annealed them. VASP, in r²SCAN+rVV10 without spin, then relaxed each glass's atoms and volume at 0 K. The melts were cooled under a load, which was chosen to bring six trial glasses near their measured densities. So fast a quench leaves more disorder than a real glass has, and the composition may really crystallise or unmix.", "remarks": ["Some of these results are doubtful; see the notes after them."], "cell": "Number 2 of 5. One cell's values scatter about the glass's.", "atoms_in_the_cell": {"Ge": 39, "Sb": 8, "Te": 50}, "structure": {"method": "A learned potential's quench, last relaxed in r²SCAN+rVV10 by our DFT code.", "cubic_cell_side_angstrom": 14.378, "positions_angstrom": {"Ge": [[11.94, 1.72, 6.91], [3.85, 1.75, 3.04], [10.19, 0.26, 9.94], [10.02, 6.27, 1.27], [7.76, 4.46, 7.03], [5.83, 3.51, 3.39], [14.15, 8.47, 12.0], [5.23, 10.65, 12.49], [5.98, 1.08, 13.56], [10.07, 10.81, 4.22], [12.27, 11.95, 7.39], [2.1, 7.8, 11.24], [4.2, 7.38, 8.97], [10.4, 6.99, 13.17], [4.09, 4.7, 11.83], [6.61, 8.48, 3.61], [10.19, 10.49, 1.63], [7.57, 7.12, 10.82], [8.58, 13.56, 6.45], [8.12, 13.55, 13.31], [1.46, 2.31, 2.37], [11.88, 10.81, 13.83], [6.79, 5.56, 0.18], [8.31, 4.55, 2.61], [5.31, 2.37, 9.12], [11.69, 0.86, 13.67], [5.35, 13.04, 3.77], [11.05, 9.68, 10.21], [3.43, 8.09, 0.61], [13.04, 4.63, 2.47], [12.57, 3.12, 4.43], [13.89, 1.92, 11.01], [8.5, 9.25, 7.35], [0.13, 3.64, 12.91], [6.89, 13.44, 10.55], [11.91, 7.63, 8.99], [14.23, 8.48, 5.42], [10.92, 6.36, 5.33], [0.72, 10.41, 1.41]], "Sb": [[1.52, 12.57, 3.99], [0.78, 3.71, 9.4], [3.57, 10.45, 4.39], [14.19, 14.21, 12.88], [4.23, 11.5, 8.0], [14.08, 4.91, 6.13], [9.42, 0.15, 2.45], [3.47, 6.16, 5.35]], "Te": [[4.3, 14.08, 1.45], [4.93, 3.55, 14.15], [9.37, 9.27, 12.21], [1.2, 2.58, 6.85], [4.36, 13.21, 11.83], [8.25, 6.24, 4.81], [5.38, 3.56, 6.01], [12.0, 7.09, 2.89], [8.61, 5.12, 12.38], [8.05, 12.13, 1.27], [5.41, 7.43, 13.21], [12.41, 6.48, 11.42], [5.89, 13.85, 8.03], [12.71, 14.23, 8.9], [9.96, 2.81, 3.99], [11.13, 13.14, 5.16], [9.38, 6.85, 8.74], [13.66, 1.06, 3.2], [8.41, 8.46, 1.4], [2.64, 9.91, 12.97], [13.26, 10.85, 11.19], [0.77, 12.59, 6.74], [3.55, 0.25, 5.2], [10.6, 13.01, 12.47], [3.08, 2.33, 10.71], [13.58, 10.55, 3.74], [13.39, 12.53, 0.92], [1.97, 8.16, 3.74], [9.29, 1.63, 7.6], [4.87, 5.95, 2.73], [7.29, 0.53, 4.31], [4.83, 10.15, 1.84], [2.5, 12.77, 9.82], [9.59, 11.4, 8.79], [7.53, 10.86, 4.94], [13.61, 8.44, 0.2], [6.07, 5.25, 9.21], [1.5, 6.68, 7.86], [5.7, 9.91, 9.87], [11.25, 2.41, 11.34], [12.21, 4.16, 8.14], [7.18, 1.75, 11.05], [1.11, 9.74, 7.44], [10.95, 9.01, 6.08], [8.53, 1.7, 0.24], [1.63, 1.73, 14.11], [1.86, 5.75, 13.12], [1.25, 4.9, 2.54], [5.18, 8.05, 6.51], [12.32, 4.04, 0.02]]}}, "density": {"method": "The volume that VASP's r²SCAN+rVV10 gave after the learned potential's quench.", "known_error": "It was about 4% under the measured density in 32 chalcogenide glasses and films.", "g_per_cm3": 5.69}, "thermal_conductivity": {"method": "Calculated by the harmonic theory of Allen and Feldman, in r²SCAN+rVV10 without spin, by our plane-wave PAW DFT code. That relaxed the cell's atoms again at its volume, to 0.003 eV/Å, and found its force constants by perturbation theory, at 300 eV and Γ. They were interpolated to 4×4×4 wavevectors. The long-ranged forces of the Born charges are left out in this cell, where the filled and empty levels at that k-point, which may be a defect's, lie within 0.5 eV, and the levels there are smeared by 0.05 eV. A mode's diffusivity sums its couplings to the others by the heat flux, and we gave that sum's delta function a Gaussian's standard deviation of 0.32 meV, which is four spacings of the lower half of the modes. The modes have Bose–Einstein statistics, and the structure is frozen at every temperature. Anharmonicity, the long free paths of sound waves, any electrons' heat and a film's interfaces are left out.", "known_error": "It usually reads low, and it failed its check on changes. For about 35 chalcogenide glasses and films at room temperature, it gave a median of about 0.75 of the measured value, and 0.6 to 1.15 for eight in ten. Most bulk selenides read about 0.7, as did Ge₂Sb₂Te₅, the best-measured film, while one laboratory's films and two Te-rich glasses mostly read high. It followed the changes among bulk Ge–Ga–Se glasses, but among like tellurides it did worse than assuming none. Other temperatures are unchecked, and many such glasses soften or crystallise below 600 K.", "at_300_k_w_per_m_k": 0.178, "along_x_y_and_z_at_300_k_w_per_m_k": [0.167, 0.179, 0.189], "by_temperature_w_per_m_k": {"100 K": 0.165, "150 K": 0.173, "200 K": 0.176, "250 K": 0.177, "300 K": 0.178, "400 K": 0.179, "500 K": 0.179, "600 K": 0.18}}, "notes_on_the_results": {"remarks": ["1 of the 6 melts showed Bragg peaks at first, and ended amorphous only when cooled again, faster.", "1 of the 6 melts ended with crystallites or stacked layers, and is left out."]}, "run_times": ["r²SCAN+rVV10 relaxation, perturbation theory and Allen–Feldman sums in our DFT code (97 atoms): 906 s on 16 vCPUs (AMD EPYC)."]}